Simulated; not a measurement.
{"formula": "NaZn(CO3)(OH)", "space_group": "Pc", "property": "Bader charges", "method": {"name": "r²SCAN, with Bader's analysis of the density", "program": "our DFT code", "known_error": "In our tests on over 100 crystals, our DFT code's and VASP's mean charges of an element differed by 0.01 e in the median, and by about 0.3 e at most, in perchlorates, where our DFT code's match a calculation with all the electrons."}, "notes": ["A Bader charge is not an oxidation state: in a salt it's usually smaller, and in an alloy it also counts how the atoms share the space.", "Our own script averages the atoms' charges, and gives any maximum of the density on a bond between two like atoms of a non-metal or metalloid to those atoms.", "The remaining notes are on the crystal's structure and ground state.", "The gap in r²SCAN is typically 20 to 30% too narrow, by our tests."], "values": {"mean_charges_e": {"Na": 0.9, "Zn": 1.36, "H": 0.62, "C": 2.36, "O": -1.31}, "mean_basin_volumes_Å3": {"Na": 8.6, "Zn": 10.4, "H": 1.6, "C": 3.1, "O": 15.0}}, "structure": {"cell": {"a": 3.36, "b": 5.452, "c": 9.245, "beta": 98.29}, "sites": [["Na", "2a", 0, 0.1647, 0], ["Zn", "2a", 0.4215, 0.3421, 0.3855], ["H", "2a", 0.8173, 0.0871, 0.2593], ["C", "2a", 0.4619, 0.2862, 0.6756], ["O", "2a", 0.3901, 0.4725, 0.5891], ["O", "2a", 0.4553, 0.313, 0.8143], ["O", "2a", 0.5397, 0.0774, 0.6235], ["O", "2a", 0.907, 0.1859, 0.3466]], "relaxed_in": "r²SCAN", "starting_structure": "a calculated one from the Open Quantum Materials Database"}, "ground_state": {"method": "r²SCAN", "program": "our DFT code", "energy_above_hull_meV_per_atom": 0, "magnetic_order": "none"}, "run_times": {"this_property": ["Our DFT code, r²SCAN single point with Bader charges (16 atoms, 240 k-points): 11 s on 16 vCPUs (Intel Xeon)."]}}